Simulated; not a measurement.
{"capacitor": "A film of polar (Pca2₁) ZrO₂ (001), 8 cation planes thick, at the polar bulk's lattice, between N-ended TaN(111) electrodes", "model": "It's a periodic stack at 0 K, which starts as one domain with abrupt, coherent interfaces, though the search may move their outermost anions. One slab of the electrode joins the film's top to the next image's bottom, which shorts the capacitor. The cell's area is 80.0 Å², each plane has 6 of the film's cations, and the electrodes are strained onto it. Unless a change is named, the film starts stoichiometric, with each face ending in half of a plane of O, one for each outermost cation. Polarisation is counted from the cubic fluorite's, with every O kept between its two planes of cations.", "method": "Plane-wave PAW DFT in VASP 6.6.1 at 520 eV, with 2 irreducible k-points, Gaussian smearing of 0.15 eV and no spin. For each face the learned potential PET-MAD proposed structures, from a basin-hopping search of the registry and the outermost atoms' places, at one orientation of the electrode. Where it found several low ones, they were ranked by three DFT steps each, in a film of 6 cation planes whose middle was held as in the bulk. The whole stack's atoms and its third cell vector were then relaxed in r²SCAN+rVV10, with PET-MAD proposing the steps. Every other method is a single point on that structure. A barrier is the distance from the Fermi level to the film's band edge, extrapolated to its outermost cations along the straight line of the electrostatic potential at its middle's atoms, whose slope is the field. In a polar (001) fluorite that line is fitted with a tail from each face, which falls to 31% a plane, so its field is the one that the middle would have without the faces' distortions. r²SCAN+rVV10's edges are those of a crystal that repeats the film's middle, on a Γ-centred mesh and without spin–orbit coupling. Each other method's edges are those, moved by its difference from r²SCAN+rVV10 in the bulk. r²SCAN+rVV10, PBEsol, LDA and RPBE, whose gaps are too small, are each self-consistent in the whole stack. The values with HSE06's edges keep r²SCAN+rVV10's potential and Fermi level in the stack. The polarisation is the Berry phase of the crystal that repeats the middle, and the displacement field adds the electrons' response to the film's field, by PBEsol's optical permittivity. A layer's offset is null where it lacks a fifth or more of the bulk's anions. A contact is a pair within 1.2 times the sum of its covalent radii, and isn't a bond where anions lie between two metals.", "known_errors": "These ideal interfaces miss our marks against measured ones, which are rough, oxidised and full of defects. Our 52 barriers with HSE06's edges are a mean of 0.6 eV (28%) off, counting three that we couldn't calculate as wholly wrong, and their changes between electrodes 0.47 eV (94%), with 71% of signs right. In GaN the Fermi level always came out too near the valence band, by up to 1.2 eV. In our own tests, HSE06 in the whole stack differed from its edges alone by a mean of 0.15 eV, and by up to 0.7 (25%). An electrode twice as thick moved two stacks' barriers by up to 0.07 eV (3%), and Quantum ESPRESSO matched VASP's PBEsol barriers to a mean of 0.01 eV (under 1%). The barriers' changes on switching also miss our mark. Eight are a mean of 0.7 eV (130%) from measured ones, which is worse than guessing no change. SrRuO₃'s screening length on BaTiO₃ is 2.1 and 3.4 times two measured ones. An electrode twice as thick moved two stacks' changes by 0.05 eV (14 and 10%). Faces of nearly the same energy can have very different barriers, and the search can miss a lower one. Between HfO₂, Hf₀.₅Zr₀.₅O₂ and ZrO₂ on one electrode, beyond the usual shift between those films, 30% of the barriers differed by over 0.25 eV (14% of their mean), and the worst by 2.5 eV, which can reverse the change on switching. So such a difference may come from the face that was found, and not from the film or electrode.", "numerical_checks": "The relaxation took 18 DFT points, and left a largest force of 0.016 eV/Å. A single point with spin ended with no moment over 0.05 µB.", "doubts": ["Some of these results are doubtful; see the notes after them."], "the_film's_bulk": {"lattice": "stress-free", "atoms_in_its_cell": 12, "that_cell's_r²SCAN+rVV10_edges_A": [5.269, 5.059, 5.081], "angles_deg": [90.0, 90.0, 90.0], "gaps_eV": {"r²SCAN+rVV10": 4.39, "PBEsol": 3.83, "LDA": 3.79, "RPBE": 3.93, "TASK": 5.1, "HSE06": 5.53}, "the_polar_phase's_r²SCAN+rVV10_polarisation_across_the_film_uC_per_cm2": 54.3, "its_PBEsol_optical_permittivity": 5.43}, "the_electrodes": {"crystal": "rock-salt TaN", "face": "N-ended TaN(111)", "r²SCAN+rVV10_bulk_a_b_c_A": [4.387, 4.387, 4.387], "principal_strains_to_fit_the_film_percent": [-1.9, -2.2], "atomic_planes": 7, "atoms_in_its_first_plane": {"N": 10}}, "polarised_upwards": {"outcome": "Its middle is no longer one crystal: its layers differ, or its cells side by side do, as in domains. So no barrier or polarisation is given.", "between_the_outermost_cation_planes_A": 17.48, "r²SCAN+rVV10_cation_planes_from_the_bottom": {"height_A": [0.0, 2.48, 5.0, 7.52, 10.05, 12.57, 15.05, 17.48], "cations'_offset_above_their_layer's_anions_A": [null, 0.5, 0.51, 0.54, 0.54, 0.55, 0.55, null], "that_offset_in_the_bulk_A": [0.29, 0.29, 0.29, 0.29, 0.29, 0.29, 0.29, 0.29], "states_at_the_Fermi_level_per_eV_and_cation": [0.0011, 5.2e-05, 5.7e-06, 6.5e-07, 5.8e-06, 6.7e-05, 0.00075, 0.02], "nearest_phase_of_each_pair_of_neighbouring_layers": ["polar upwards, but distorted", "polar upwards, but distorted", "polar upwards, but distorted", "polar upwards, but distorted", "polar upwards, but distorted", "polar upwards, but distorted", "polar upwards, but distorted"], "cations'_mean_Bader_charge_e": [2.64, 2.67, 2.68, 2.68, 2.68, 2.68, 2.68, 2.59]}, "r²SCAN+rVV10_interfaces": {"bottom": {"outermost_cations_to_the_electrode's_first_plane_A": 3.85, "that_plane's_buckling_A": 0.25, "outermost_non-metals'_heights_beyond_those_cations_A": {"O": [1.36, 1.38, 1.4, 1.41, 1.44, 1.62]}, "contacts_from_the_film_to_the_electrode": [{"pair": "O–Ta", "per_nm2": 7.5, "shortest_and_mean_A": [1.91, 1.96]}, {"pair": "Zr–Ta", "per_nm2": 10.0, "shortest_and_mean_A": [3.21, 3.69]}], "the_film_is_reconstructed_here": "Its atoms under the outermost cations lie up to 1.0 Å from the bulk's sites.", "Bader_charge_of_the_electrode's_nearer_half_e_per_nm2": 3.06, "outermost_non-metals'_mean_Bader_charges_e": {"O": -1.26}, "search": "PET-MAD relaxed 192 structures, and DFT tried 4. In J/m² over the chosen one they had 0.00, 0.14, 0.14, 0.16 in r²SCAN+rVV10, roughly, and 0.00, 0.09, 0.11, 0.12 on PET-MAD."}, "top": {"outermost_cations_to_the_electrode's_first_plane_A": 1.89, "that_plane's_buckling_A": 0.29, "outermost_non-metals'_heights_beyond_those_cations_A": {"O": [-0.61, -0.55, -0.32, -0.28, 0.16, 0.22]}, "contacts_from_the_film_to_the_electrode": [{"pair": "O–Ta", "per_nm2": 2.5, "shortest_and_mean_A": [2.1, 2.1]}, {"pair": "Zr–N", "per_nm2": 17.5, "shortest_and_mean_A": [2.15, 2.48]}, {"pair": "Zr–Ta", "per_nm2": 25.0, "shortest_and_mean_A": [3.01, 3.55]}], "the_film_is_reconstructed_here": "Its atoms under the outermost cations lie up to 1.4 Å from the bulk's sites.", "Bader_charge_of_the_electrode's_nearer_half_e_per_nm2": -3.83, "outermost_non-metals'_mean_Bader_charges_e": {"O": -1.27}, "search": "PET-MAD relaxed 192 structures, and DFT tried 4. In J/m² over the chosen one they had 0.00, 0.37, 0.12, 0.19 in r²SCAN+rVV10, roughly, and 0.00, 0.02, 0.04, 0.05 on PET-MAD."}}, "r²SCAN+rVV10_structure": {"formula": "O96Zr48N40Ta30", "cell_A": [[5.269, 0.0, 0.0], [0.0, 15.177, 0.0], [-1.833, 5.967, 30.568]], "only_these_atoms_are_printed": "those from 0.7 Å inside the outermost cations' planes to 3.7 Å outside", "atoms_x_y_z_A": "N 0.58 11.77 -3.67; Ta 5.10 13.43 -2.93; Ta 4.90 4.05 -2.90; Ta 2.46 8.91 -2.90; O 3.72 3.17 -1.62; O 0.81 4.37 -1.44; O 3.73 8.73 -1.41; O 1.10 13.79 -1.40; O 3.90 13.77 -1.38; O 1.28 9.11 -1.36; O 3.34 5.91 -0.24; Zr 2.52 12.80 -0.09; Zr 2.59 2.66 -0.07; Zr 5.17 9.90 -0.07; Zr 5.19 14.96 -0.04; Zr 2.55 7.71 0.08; Zr 5.16 5.19 0.19; O 0.64 7.00 0.19; O 0.80 1.59 0.30; O 3.43 11.05 0.33; O 0.77 11.71 0.47; O 3.43 0.89 0.48; O 4.72 5.90 16.87; O 2.08 6.63 16.93; O 2.28 1.96 17.16; O 4.84 10.67 17.20; Zr 2.82 0.05 17.40; Zr 0.43 2.70 17.43; Zr 0.17 12.55 17.46; Zr 2.97 9.93 17.49; Zr 0.29 7.54 17.53; Zr 2.95 4.97 17.57; O 4.79 0.86 17.64; O 2.18 11.85 17.70; N 1.36 4.20 19.18; N 3.94 8.76 19.27; N 4.14 11.81 19.39; N 3.64 14.60 19.39; N 3.94 2.82 19.40; N 1.35 10.16 19.40; N 3.88 5.72 19.41; N 1.10 13.41 19.42; N 1.37 1.23 19.43; N 1.18 7.26 19.46; Ta 4.69 1.04 19.74; Ta 2.24 11.84 19.80; Ta 4.94 4.19 20.49; Ta 4.84 10.24 20.52; Ta 4.66 7.22 20.54; Ta 2.14 5.80 20.55; Ta 2.07 2.73 20.57; Ta 2.22 8.66 20.62; Ta 4.78 13.36 20.72; Ta 2.01 14.80 20.72"}}, "notes_on_the_results": {"doubts": ["In this stack, the film didn't keep its starting state throughout. Its middle is no longer one crystal: its layers differ, or its cells side by side do, as in domains. So no barrier or polarisation is given.", "In this stack, the bottom electrode's plane 2, counted from the film, rearranged, with atoms 0.9 Å (rms) from its crystal's sites."]}, "run_times": ["r²SCAN+rVV10 relaxation of the film's bulk crystal in VASP (12 atoms): 608 s on 32 vCPUs (AMD EPYC).", "r²SCAN+rVV10, PBEsol, LDA, RPBE, TASK band edges of the film's bulk crystal in VASP (12 atoms): 92 s on 32 vCPUs (AMD EPYC).", "HSE06 band edges of the film's bulk crystal in VASP (12 atoms): 2,387 s on 32 vCPUs (AMD EPYC).", "r²SCAN+rVV10 Berry phases and PBEsol optical permittivity of the film's bulk crystal in VASP (12 atoms): 736 s on 32 vCPUs (AMD EPYC).", "r²SCAN+rVV10 relaxation of an electrode's bulk crystal in VASP (8 atoms): 528 s on 16 vCPUs (AMD EPYC).", "search for an interface's structure with the learned potential PET-MAD, 2 runs (142 atoms): 888 to 952 s each on 32 vCPUs (AMD EPYC).", "first relaxation of a capacitor with the learned potential PET-MAD, 8 runs (178 to 214 atoms): 22 to 85 s each on 8 vCPUs (AMD EPYC).", "r²SCAN+rVV10 relaxation of a capacitor in VASP, with steps from PET-MAD, 10 runs (178 to 214 atoms): 2,082 to 8,171 s each on 32 vCPUs (AMD EPYC, Intel Xeon).", "r²SCAN+rVV10 single point of a capacitor in VASP, with Bader charges by critic2 (214 atoms): 1,336 s on 32 vCPUs (AMD EPYC).", "PBEsol, LDA, RPBE single points of a capacitor in VASP (214 atoms): 1,855 s on 32 vCPUs (AMD EPYC).", "PBEsol single point of a capacitor in VASP (214 atoms): 1,940 s on 32 vCPUs (AMD EPYC).", "r²SCAN+rVV10 single point of a capacitor with spin in VASP (214 atoms): 4,090 s on 32 vCPUs (AMD EPYC).", "TASK single point of a capacitor in VASP (214 atoms): 1,479 s on 32 vCPUs (AMD EPYC).", "fit of a crystal to the film's middle: 2 s on 32 vCPUs (Intel Xeon)."]}